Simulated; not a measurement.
{"formula": "SrCu3Fe4O12", "space_group": "Im-3", "property": "magnetic ground state among collinear orders", "method": {"name": "r²SCAN+U (U = 2.5 eV on Fe)", "program": "dft", "known_error": "On oxides and halides with a U in our tests, it told rightly whether a magnet has a net moment or is an antiferromagnet in 158 of 184, missed measured ordered moments by 0.3 μB on average, and gave an order to 10 of 11 that really have none. Its competing phases and elements may have used any of our builds. Put on one zero, their energies agreed within 0.13 meV per atom in nine of ten, but about one magnetic run in fifty ended in another state."}, "notes": ["The moments are spins alone, and a site's is that within a sphere whose radius is about 0.4 of its atom's shortest bond.", "r²SCAN binds monovalent Cu in oxides too weakly against divalent Cu and the metal, by about 0.1 eV for each Cu atom in our test against measurement. So it makes Cu₂O unstable against CuO and Cu, though the real one is stable."], "caution": "Some of these results are doubtful; see the notes after them.", "structure": {"cell": {"a": 7.387}, "sites": [["Sr", "2a", 0, 0, 0], ["Cu", "6b", 0, 0.5, 0.5], ["Fe", "8c", 0.25, 0.25, 0.25], ["O", "24g", 0, 0.1705, 0.3161]], "relaxed_in": "r²SCAN+U (U = 2.5 eV on Fe)", "starting_structure": "a calculated one from the Materials Project"}, "values": {"magnetic_order": "antiferromagnetic", "kind_of_order_is_decided_in_this_method": true, "net_moment_μB_per_formula_unit": 0.0, "site_moments_μB": {"Fe": [3.85, -3.85], "O": [0.09, -0.09, 0.0]}, "list_of_orders": [{"order": "the ground state's order (spins opposed in 1/3 of the Fe–Fe pairs at 3.70 Å and 2/3 at 5.23 Å)", "energy_meV_per_magnetic_atom": -23}, {"order": "spins opposed in 2/3 of the Fe–Fe pairs at 3.70 Å and 2/3 at 5.23 Å", "energy_meV_per_magnetic_atom": -21}, {"order": "spins opposed in all of the Fe–Fe pairs at 3.70 Å and none at 5.23 Å", "energy_meV_per_magnetic_atom": -20}, {"order": "spins opposed in 1/3 of the Fe–Fe pairs at 3.70 Å and half at 5.23 Å", "energy_meV_per_magnetic_atom": -11.4}, {"order": "parallel spins", "energy_meV_per_magnetic_atom": 0}]}, "ground_state": {"method": "r²SCAN+U", "program": "dft", "energy_above_hull_meV_per_atom": 38}, "notes_on_the_results": {"notes": ["By their coarse meshes of k-points, the list's energies can be several meV off.", "In r²SCAN the crystal comes out ferrimagnetic instead.", "Spins are opposed in 1/3 of the Fe–Fe pairs at 3.69 Å and in 2/3 at 5.22 Å. The spins form alternating (100) layers, 3.7 Å apart.", "This is the lowest state found from nine collinear starts. The list's distances and energies, per Fe, are from rougher runs with fewer k-points, on the structure relaxed from parallel spins. With the two compared states relaxed and with the full k-points, this state lies 24 meV per Fe below parallel spins. The list leaves out the state without moments, which lies at +2015.", "In its magnetic order, a distortion strains the crystal by up to 0.5%, which is averaged out in the structure that is given.", "The electrons with a U may settle in several states, and this is the lowest that a search found in this cell.", "The crystal comes out as a metal with its U, which suits insulators: a U favours moments, and an order of charges or orbitals that would open a gap can be missed."]}}